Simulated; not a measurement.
{"formula": "HfZr3N", "space_group": "Pmn2_1", "property": "surface energy and work function", "of": {"face": "(0 0 1)", "terminations": ["half a plane of N, with HfZr3 at 1.29 Å beneath it as cut", "half a plane of N, with HfZr3 at 1.31 Å beneath it as cut"]}, "method": {"name": "r²SCAN on a slab", "program": "dft", "known_error": "In our r²SCAN tests, work functions were 0.2 eV too low on average and up to 0.7 (37 faces of 16 crystals), and five elements' mean surface energies within 21% of measurement; compounds' are untested."}, "notes": ["The surface stress is rough: in our test on one face of a metal, it went from 0.8 to 1.9 N/m with the mesh and the thickness.", "The cut leaves half of one plane on each side, and a face that ends in a whole plane can have very different values.", "The cut breaks 16.2 Hf–Zr (3.20 to 3.29 Å), 16.2 Zr–Zr (3.13 to 3.24 Å), 6.8 Zr–N (2.26 to 2.27 Å) and 1.4 Hf–N (2.22 Å) bonds per nm², for the two new faces together.", "The slab's two sides differ, so its energy and stress are their means, and any pair of numbers is in the order of the terminations.", "The slab is bare and stoichiometric. A learned potential (PET-OMat) chose its cut and starting positions, from which r²SCAN relaxed it, with its middle held. A reconstruction may have been missed, and no other thickness was tried.", "The values leave out spin–orbit coupling."], "structure": {"cell": {"a": 6.534, "b": 5.662, "c": 5.19}, "sites": [["Hf", "2a", 0, 0.1755, 0], ["Zr", "2a", 0, 0.828, 0.4912], ["Zr", "4b", 0.2498, 0.3462, 0.496], ["N", "2a", 0, 0.4972, 0.2438]], "relaxed_in": "r²SCAN", "starting_structure": "a calculated one from the Alexandria database", "slab": {"atoms": 60, "thickness_A": 15.6, "surface_cell": {"a": 6.53, "b": 11.32, "gamma": 90.0}}}, "values": {"mean_surface_energy_J_per_m2": 2.09, "work_function_eV": [4.26, 4.28], "mean_tensile_surface_stress_averaged_over_directions_N_per_m": 1.2, "outer_atoms_move_out_from_slab_middle_A": [{"N": -0.36}, {"N": -0.36}]}, "ground_state": {"method": "r²SCAN", "program": "dft", "energy_above_hull_meV_per_atom": 17, "magnetic_order": "none"}, "notes_on_the_results": {"notes": ["Another cut of this face gives 2.07 J/m², as the mean of its two sides."]}, "run_times": {"this_property": ["The learned potential PET-OMat, first guess at the structure, which DFT may not use (10 atoms): 15 s on 4 vCPUs (AMD EPYC).", "The learned potential PET-OMat, screening and relaxations of candidate slabs, 3 runs (at most 112 atoms): from 50 s (1 face) to 3.5 min (14 faces) on 16 vCPUs, summing to 5.2 min.", "r²SCAN relaxation in a fixed cell, 4 runs (cell with vacuum): from 47 s (30 atoms, 42 k-points, 5 steps) to 4.7 min (60 atoms, 24 k-points, 6 steps) on 16 vCPUs (AMD EPYC), summing to 7.8 min.", "r²SCAN single point, 6 runs: from 27 s (10 atoms, 1,100 k-points) to 2.6 min (60 atoms, 45 k-points, cell with vacuum) on 16 vCPUs (AMD EPYC), summing to 7.0 min.", "r²SCAN single point, 2 runs (10 atoms): 57 s (1,170 k-points) and 2.6 min (1,188 k-points) on 4 vCPUs.", "Together these used 5.6 vCPU-hours.", "These runs were for 4 cuts of its faces together."]}}